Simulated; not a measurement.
{"formula": "WS2", "space_group": "P6_3/mmc", "property": "a dopant's or impurity's charge states, levels and formation energy", "of": {"defect": "interstitial Cu"}, "series": ["Guests between the atoms in WS2 (P6_3/mmc)", "Cu between the atoms in different crystals"], "results": {"r²SCAN+rVV10": {"method": {"name": "r²SCAN+rVV10 supercell at one k-point, searched from several starting structures in PBEsol, corrected for its size, and set against HSE06's band edges, with the energies of the states that are stable or nearly so from a larger supercell of 114 atoms at four k-points", "program": "VASP 6.6.1 for the supercells and the alignment of the band edges, and our DFT code for the host's permittivities, gap in HSE06 and competing phases, with our own scripts for the search, the relaxations and the size correction", "known_error": "As it's run here, against 10 measured levels of interstitials (all in Si or Ge), this method was 0.08 eV off on average, or 7% of the gap (18% at worst), where guessing mid-gap is 27% off. Any that it didn't find in the gap (2) count as at its edge. That passed our mark. The tests of the method as it's run here weren't blind: the calculation, and our rules for which values count, were refined after results on those cases had been seen, though nothing was fitted to them. Formation energies were checked only for 8 interstitial 3d metals in Si, and were 0.43 eV (16%) from measured ones on average, and mostly too low.", "formation_energies": "They are VASP's, all raised by 0.01 eV, which is our DFT code's difference from it on single points at a charge of +1, each with its own elements. That is because VASP's PAW files here are lighter."}, "values": {"host_band_gap_in_HSE06_eV": 1.58, "stable_charges": [1, 0], "transition_levels": [{"charges": "+1/0", "rests_on": "a hydrogen-like model with r²SCAN's band mass", "above_valence_band_eV": 1.5, "below_conduction_band_eV": 0.08, "kind": "shallow donor"}], "formation_energy_with_fermi_level_at_valence_band_top_eV": {"+1": 0.49, "0": 1.99, "-1": 3.89}, "formation_energy_with_fermi_level_in_mid_gap_eV": 1.28, "growth_for_these_energies": {"favours_the_defect": "most", "chemical_potentials_from_elements_at_0_K_eV": {"Cu": 0.0}, "in_equilibrium_with": ["elemental Cu"]}}, "bader_charges": {"method": "Bader's partition of r²SCAN+rVV10's density in our DFT code, on VASP's structures and spins, in units of e. They are usually much smaller than formal charges.", "by_the_cell's_charge": {"+1": {"guest": 0.58, "nearest_neighbours": [{"element": "S", "count": 4, "mean_charge": -0.79, "in_the_perfect_crystal": -0.73}]}}}, "second_code": {"method": "Our DFT code repeated the stable states in r²SCAN+rVV10 as single points on VASP's structures and spins, with its own PAW files and its own energies of the elements. It then searched each for a lower electronic state, with the spin free and the atoms held. The structures, the band edges, any change in a larger supercell and any hydrogen-like estimate are taken from the first calculation, so those aren't checked.", "formation_energy_from_the_elements_in_mid_gap": {"VASP_eV": 1.27, "dft_eV": 1.28, "difference_as_percent": 0.8}, "search_by_charge": {"+1": "It found no state more than 0.05 eV lower."}}}, "HSE06": {"method": {"name": "HSE06 supercell at one k-point, with the atoms relaxed from where r²SCAN+rVV10 left them after a search in PBEsol, and corrected for its size, with r²SCAN+rVV10's changes of energy in a larger supercell of 114 atoms at four k-points", "program": "Our DFT code, after the semilocal runs in VASP 6.6.1, with our own scripts for the search, the relaxations and the size correction", "known_error": "As it's run here, against 9 measured levels of interstitials (all in Si or Ge), this method was 0.13 eV off on average, or 12% of the gap (28% at worst), where guessing mid-gap is 26% off. Any that it didn't find in the gap (2) count as at its edge. That missed our pass mark, since it lacked over a fifth of the levels. It gave no value for 1 more. The tests of the method as it's run here weren't blind: the calculation, and our rules for which values count, were refined after results on those cases had been seen, though nothing was fitted to them."}, "values": {"host_band_gap_eV": 1.59, "stable_charges": [1, 0], "transition_levels": [{"charges": "+1/0", "above_valence_band_eV": 1.51, "below_conduction_band_eV": 0.08, "doubt": "One of its states may have a widely spread carrier, so it is less sure"}]}}, "DD-RSH-CAM": {"method": {"name": "DD-RSH-CAM supercell at one k-point, with the atoms relaxed from where r²SCAN+rVV10 left them after a search in PBEsol, and corrected for its size, with r²SCAN+rVV10's changes of energy in a larger supercell of 114 atoms at four k-points", "program": "Our DFT code, after the semilocal runs in VASP 6.6.1, with our own scripts for the search, the relaxations and the size correction", "known_error": "As it's run here, against 9 measured levels of interstitials (all in Si or Ge), this method was 0.23 eV off on average, or 20% of the gap (54% at worst), and mostly too high, where guessing mid-gap is 26% off. Any that it didn't find in the gap (2) count as at its edge. That missed our pass mark, since it lacked over a fifth of the levels. It gave no value for 1 more. The tests of the method as it's run here weren't blind: the calculation, and our rules for which values count, were refined after results on those cases had been seen, though nothing was fitted to them."}, "values": {"host_band_gap_eV": 1.62, "stable_charges": [1, 0], "transition_levels": [{"charges": "+1/0", "above_valence_band_eV": 1.38, "below_conduction_band_eV": 0.24, "doubt": "One of its states may have a widely spread carrier, so it is less sure"}]}}}, "agreement": "The functionals r²SCAN+rVV10, HSE06 and DD-RSH-CAM agree that this defect can turn positive (a donor level), and that it is stable at a charge of +1 and 0. A level counts here however deep it is, and needn't dope the crystal. The one level that can be compared is (+1/0): r²SCAN+rVV10, HSE06 and DD-RSH-CAM put it 95%, 95% and 85% of the way up their gaps, and differ by 10% of the gap. In r²SCAN+rVV10 it is taken as shallow, with a hydrogen-like model's depth. These results aren't independent: the hybrids start from r²SCAN+rVV10's structures and spins, or from each other's, and try no other charge, and r²SCAN+rVV10 takes HSE06's band edges. At a charge of 0 the two hybrids ended in different structures. Each tried the other's only where its notes say so, and no value of r²SCAN+rVV10's comes from either.", "formation_energy_from_the_elements_in_mid_gap": {"about": "The guest comes from its element at 0 K, and any atom that it replaces returns to its own, so no compound limits their chemical potentials. The Fermi level is in the middle of HSE06's gap, and each method has its own lowest charge there. The elements have r²SCAN's structures and magnetic orders in each method, but for weak moments and moves worth under 0.05 eV, and any change that r²SCAN found in a larger supercell is added in each. Unless it's noted otherwise, the r²SCAN and rev-vdW-DF2 values are VASP's, shifted by our DFT code's difference from it on single points in r²SCAN. The HSE06 value comes from the same code and supercells as its levels, with no dispersion forces. The rev-vdW-DF2 value comes from single points in VASP on r²SCAN's structures and spins, at each charge within 0.5 eV of the lowest in r²SCAN. HSE06's and rev-vdW-DF2's formation energies haven't been checked against measurements.", "r²SCAN+rVV10": {"program": "VASP, shifted towards our DFT code", "charge": 1, "energy_eV": 1.28}, "HSE06": {"program": "our DFT code", "charge": 1, "energy_eV": 1.33, "by_charge_with_fermi_level_at_valence_band_top_eV": {"+1": 0.54, "0": 2.05}}, "rev-vdW-DF2": {"program": "VASP, shifted towards our DFT code", "charge": 1, "energy_eV": 1.37}, "agreement": {"on_the_sign": "they agree", "spread_eV": 0.09, "spread_as_percent_of_the_mean_size": 7}}, "explaining_quantities": {"about": "These are for the first supercell, and the charges that came out stable, except those whose energy is only an estimate. Each functional relaxes from the last one's structure, and stops once it's predicted to gain under 8 meV more (16 in r²SCAN, after its first step), so distances may be a few hundredths of an Å off its own minimum, or still the last one's. One k-point can split bonds that should be equal, by as much as 6% for a soft centre in a narrow gap, and so a splitting of that size doesn't show a real distortion. A guest's move off its site may be false too. Orbitals are Kohn–Sham ones at the supercell's one k-point, which misses the band edges, and count from that functional's own valence-band top with no correction for the cell's charge, so they aren't transition levels. The nearest atoms needn't all be bonded.", "host_band_edges_on_r²SCAN+rVV10's_structure_with_the_mean_potentials_aligned": {"r²SCAN+rVV10": {"valence_band_top_eV": 0.0, "conduction_band_bottom_eV": 1.15}, "HSE06": {"valence_band_top_eV": -0.25, "conduction_band_bottom_eV": 1.33}}, "host_static_permittivity_in_r²SCAN_principal_values": [5.4, 13.3, 13.3], "r²SCAN+rVV10": {"moments_and_shares": "within VASP's atomic spheres", "by_charge": {"+1": {"no_atom_moved_in_this_functional": true, "nearest_atoms_Å": {"S": [2.13, 2.24, 2.25, 2.26]}, "largest_move_of_a_host_atom_Å": 0.12, "the_cell's_moment_μB": 0, "highest_filled_orbital": {"eV": -0.34, "percent_on_the_guest": 3}, "lowest_empty_orbital": {"eV": 1.42, "percent_on_the_guest": 4}}}}, "HSE06": {"moments_and_shares": "Hirshfeld's and Voronoi's, in our DFT code", "by_charge": {"+1": {"no_atom_moved_in_this_functional": true, "nearest_atoms_Å": {"S": [2.14, 2.24, 2.26, 2.26]}, "largest_move_of_a_host_atom_Å": 0.12, "the_cell's_moment_μB": 0, "highest_filled_orbital": {"eV": -0.39, "percent_on_the_guest": 2}, "lowest_empty_orbital": {"eV": 1.87, "percent_on_the_guest": 3}}, "0": {"nearest_atoms_Å": {"S": [2.14, 2.25, 2.27, 2.29]}, "largest_move_of_a_host_atom_Å": 0.15, "the_cell's_moment_μB": 1, "moment_on_the_guest_μB": 0.03, "highest_filled_orbital": {"eV": 1.46, "percent_on_the_guest": 3}, "lowest_empty_orbital": {"eV": 1.92, "percent_on_the_guest": 3}}}}, "DD-RSH-CAM": {"moments_and_shares": "Hirshfeld's and Voronoi's, in our DFT code", "by_charge": {"+1": {"nearest_atoms_Å": {"S": [2.15, 2.26, 2.27, 2.28]}, "largest_move_of_a_host_atom_Å": 0.15, "the_cell's_moment_μB": 0, "highest_filled_orbital": {"eV": -0.38, "percent_on_the_guest": 1}, "lowest_empty_orbital": {"eV": 1.91, "percent_on_the_guest": 3}}, "0": {"nearest_atoms_Å": {"S": [2.42, 2.43, 2.44, 2.44, 2.45, 2.46]}, "largest_move_of_a_host_atom_Å": 0.06, "the_cell's_moment_μB": 1, "moment_on_the_guest_μB": 0.08, "highest_filled_orbital": {"eV": 1.28, "percent_on_the_guest": 9}, "lowest_empty_orbital": {"eV": 1.74, "percent_on_the_guest": 8}}}}}, "structure": {"host": {"relaxed_in": "r²SCAN+rVV10", "relaxed_by": "our DFT code", "cell": {"a": 3.17, "c": 12.494}, "sites": [["W", "2c", "1/3", "2/3", 0.25], ["S", "4f", "1/3", "2/3", 0.6249]], "starting_structure": "a measured one from the Crystallography Open Database"}, "defect_in_r²SCAN+rVV10": {"supercell_vectors_Å": [[9.511, 0.0, 0.0], [4.756, 8.237, 0.0], [0.0, 0.0, 12.494]], "the_16_nearest_atoms_from_the_guest_by_charge_Å": {"+1": [["S", 0.01, 0.0, -2.13], ["S", -1.65, -0.96, 1.17], ["S", 0.02, 1.93, 1.17], ["S", 1.68, -0.95, 1.17], ["W", 0.01, 0.0, 2.71], ["S", -3.15, 0.0, -2.06], ["S", -1.57, -2.74, -2.06], ["S", -1.57, 2.75, -2.06], ["S", 1.6, -2.75, -2.06], ["S", 1.6, 2.75, -2.06], ["S", 3.19, 0.0, -2.06], ["S", -3.16, 1.84, 1.18], ["S", 0.02, -3.66, 1.18], ["S", 3.2, 1.84, 1.18], ["W", -1.59, -0.92, -3.63], ["W", 0.02, 1.86, -3.63]]}}}, "notes": {"on all the methods": ["Charges from +3 to −1 were calculated, in a supercell of 54 atoms whose images lie 9.5 Å apart. There, at one mean-value k-point, away from Γ, VASP relaxed 53 defect structures with PBEsol, and then, with r²SCAN+rVV10, the best at each charge that the defect held. A relaxation stops, often at its first step in the second functional, once it is predicted to gain under 4 meV more in the first or 8 meV in the second (16 after its first step), and that gain is counted. One that runs out of steps may have up to 50 meV left. The size correction (after Kumagai and Oba) uses a static permittivity of 5.4 to 13.3 by axis. That correction takes the crystal as uniform, and served for the search's comparisons of sites, structures and spins in PBEsol and r²SCAN+rVV10, and for relaxation energies. For the formation energies and levels it was then replaced, in each functional and supercell, by a like correction for a Gaussian charge in a stack of dielectric slabs, one for each layer, with 0.8 Å of vacuum between them and the same overall permittivities. That includes a dipole across the nearest gap between layers, whose size was matched to the far atoms' potentials. None of the tests against measurements used the slabs. Of the structures in PBEsol, 36 began from random places, at charges of +1, 0 and −1. Where PBEsol left other forms near the best there, the lowest few were relaxed in r²SCAN+rVV10 too. Last, four in PBEsol began from the best structure of a nearby charge. That stage found no clearly lower state that is counted.", "Only its likeliest places and some random ones were calculated, so a lower one may have been missed.", "A guest that takes a host atom's site, and leaves that atom between the others, can count as this defect too, but the search often misses such forms. The values aren't compared with those of the two as separate defects, which may cost less.", "Only the nearest neighbours are listed, so longer bonds may be left out.", "Every value leaves out spin–orbit coupling, which in r²SCAN+rVV10 narrows the host's gap by 0.05 eV (4%).", "The host was relaxed with its symmetry kept. On a coarser k-mesh that both codes took, VASP's gap with the supercell's PAW files differs from our DFT code's in HSE06 by +0.033 eV (+2.1%), and in DD-RSH-CAM by +0.042 eV (+2.6%). The conduction-band bottom is set by our DFT code's gap, so depths below it from VASP's cells would change by as much against VASP's own.", "DD-RSH-CAM's share of exact exchange comes from the electronic permittivity in r²SCAN, and wasn't made self-consistent. Fitted to the screening in the random-phase approximation on r²SCAN's bands, its inverse range is 1.40 Å⁻¹.", "The search can still miss a lower structure. In 91 settled defects of a random sample, twelve further random starting structures at each charge that they held lowered the least energy at some Fermi level by over 0.1 eV in 11, in r²SCAN's first supercell. The median of those falls was 0.4 eV (17% of the gap), and the largest 1.9 eV. Counting unstable charges too, 27 of 424 states fell by over 0.1 eV. This record's values include no such further random structures.", "To scale any error here, 0.1 eV is 6.3% of this crystal's gap in HSE06. The tests and other runs of ours that the methods' notes cite mostly used earlier builds of the programs."], "on r²SCAN+rVV10": ["Aligned by the mean electrostatic potential, HSE06's valence-band top lies 0.25 eV below r²SCAN+rVV10's, and its conduction-band bottom 0.19 eV above r²SCAN+rVV10's, whose gap is 1.15 eV with the supercell's settings. Unless it is said below, a deep level stays put while those edges move, so its depth changes by that edge's shift.", "With r²SCAN+rVV10, VASP also relaxed the states that are stable or nearly so in a larger supercell, of 114 atoms whose images lie 13.8 Å apart, and corrected them likewise. That changed their energies by +0.01 eV at +1 and −0.05 eV at 0. In that cell they and the perfect crystal were last relaxed with four k-points in place of one, which by itself changed their energies by up to 0.01 eV, except that a state with a trapped or a widely spread carrier kept one, and takes that change from a state without it. The results include those changes, while the structures are the first cell's. Any other charge takes the change of the nearest one that was repeated. Counting from the valence-band top, the first cell alone gave (+1/0) shallow, about 0.076 eV from the conduction-band bottom by a hydrogen-like model.", "The level (+1/0) is shallow: no deeper state of its electron was found by a search that began in PBEsol, and a hydrogen-like model with a calculated band mass of 0.54 free-electron masses binds it by roughly 0.076 eV. No negative state was found to be stable in the gap (though the crossing (+1/−1) lies only 0.12 eV inside the conduction band).", "At a charge of +1, it has 4 S at 2.13 to 2.26 Å.", "At a charge of −1 it or the atoms near it can rearrange, but the best such structure that was found misses being stable by 0.31 eV where it comes nearest: it has 6 S at 2.38 to 2.43 Å.", "Each layer's mean position in its plane was held, since in a supercell one defect can make whole layers slide, as it couldn't in a large crystal. Where Cu has a partly filled d or f shell, its levels are less sure, since r²SCAN misplaces such a shell.", "The chemical potentials rest on energies at 0 K in r²SCAN+rVV10, by our DFT code, of the elements, the host and any competing phases, each relaxed within its symmetry and searched for lower magnetic states in small cells. Those phases were picked from lists of known and predicted crystals by earlier calculations and learned potentials' estimates, so one may have been missed. Unmeasured cells that seem to be only the host with a little of the guest weren't counted."], "on HSE06": ["Our DFT code then relaxed the perfect cell and four of the defect's structures in HSE06, on the same lattice but without dispersion forces. The perfect cell's atoms moved by up to 0.01 Å, which gained 0.04 eV, and the defect's structures were given the same moves beforehand. The valence-band top and the gap of 1.59 eV are HSE06's by our DFT code for the crystal's own cell, whose atoms were relaxed likewise, but on a k-mesh and with its symmetry kept. That widened the gap by 0.01 eV.", "A carrier is widely spread in the hybrid. Such an electron's level is less sure, and for interstitial 3d metals in Si has come out too shallow.", "At each structure's end our DFT code searched for a lower electronic state, with the net spin free. The atoms were held in that search, so it can miss a state that is lower only once they have moved. For the states that count it found none more than 0.03 eV lower.", "With r²SCAN+rVV10, VASP also relaxed the states that are stable or nearly so in a larger supercell, of 114 atoms whose images lie 13.8 Å apart, and corrected them likewise. That changed their energies by +0.01 eV at +1 and −0.05 eV at 0. In that cell they and the perfect crystal were last relaxed with four k-points in place of one, which by itself changed their energies by up to 0.01 eV, except that a state with a trapped or a widely spread carrier kept one, and takes that change from a state without it. HSE06 wasn't run in that cell, and its energies at those charges are given the same changes. Any other charge takes the change of the nearest one that was repeated.", "As the Fermi level rises through the gap, the defect's charge goes from +1 to 0. (+1/0) lies 1.51 eV above the valence-band top and 0.08 eV below the conduction-band bottom. No negative state was found to be stable in the gap (though the crossing (0/−1) lies only 0.07 eV inside the conduction band).", "Counting from the valence-band top, the study from r²SCAN+rVV10's energies, in HSE06's gap of 1.58 eV on r²SCAN's structure, has (+1/0) shallow, about 0.076 eV from the conduction-band bottom by a hydrogen-like model.", "At a charge of +1, it has 4 S at 2.14 to 2.26 Å. At a charge of 0, with one unpaired electron and 34% of the atoms' spin on one W, it has 4 S at 2.14 to 2.29 Å.", "At a charge of −1 it can rearrange, but the best such structure that was found misses being stable by 0.07 eV where it comes nearest: it has 6 S at 2.40 to 2.44 Å.", "The defect's own relaxation in HSE06 gained 0.00 eV at +1, 0.03 eV at 0 and 0.01 eV at −1. At a charge of 0 a carrier has a wide orbital, which in so small a cell gains up to 0.13 eV too much by exchange with itself, so it may be bound that much less.", "Each layer's mean position in its plane was held, since in a supercell one defect can make whole layers slide, as it couldn't in a large crystal. Where Cu has a partly filled d or f shell, its levels are less sure, since its starting structures and spins come from semilocal functionals, and a hybrid too can misplace such a shell."], "on DD-RSH-CAM": ["Our DFT code then relaxed the perfect cell and four of the defect's structures in DD-RSH-CAM, on the same lattice but without dispersion forces. The perfect cell's atoms moved by up to 0.01 Å, which gained 0.03 eV, and the defect's structures were given the same moves beforehand. The valence-band top and the gap of 1.62 eV are DD-RSH-CAM's by our DFT code for the crystal's own cell, whose atoms were relaxed likewise, but on a k-mesh and with its symmetry kept. That widened the gap by 0.01 eV. DD-RSH-CAM's share of exact exchange falls from 100% at short range to 9% at long range, which is the inverse of the crystal's electronic permittivity, and is half way between at 0.3 Å. Where a band edge is made of d levels whose shell isn't full, DD-RSH-CAM's gap can be far too wide: by 1 to 3 eV in the monoxides from MnO to NiO (Liu et al., 2020, J. Phys.: Condens. Matter 32, 015502). In our tests it is 0.7 eV too wide in TiO₂, whose shell is empty, and in LiCoO₂, whose cobalt has no moment, it is 6.5 eV where HSE06 gives 4.2.", "A carrier is widely spread in the hybrid. Such an electron's level is less sure, and for interstitial 3d metals in Si has come out too shallow.", "At each structure's end our DFT code searched for a lower electronic state, with the net spin free. The atoms were held in that search, so it can miss a state that is lower only once they have moved. For the states that count it found none more than 0.03 eV lower.", "With r²SCAN+rVV10, VASP also relaxed the states that are stable or nearly so in a larger supercell, of 114 atoms whose images lie 13.8 Å apart, and corrected them likewise. That changed their energies by +0.01 eV at +1 and −0.05 eV at 0. In that cell they and the perfect crystal were last relaxed with four k-points in place of one, which by itself changed their energies by up to 0.01 eV, except that a state with a trapped or a widely spread carrier kept one, and takes that change from a state without it. DD-RSH-CAM wasn't run in that cell, and its energies at those charges are given the same changes. Any other charge takes the change of the nearest one that was repeated.", "As the Fermi level rises through the gap, the defect's charge goes from +1 to 0. (+1/0) lies 1.38 eV above the valence-band top and 0.24 eV below the conduction-band bottom. No negative state was found to be stable in the gap (though the crossing (0/−1) lies only 0.03 eV inside the conduction band).", "Counting from the valence-band top, the study from r²SCAN+rVV10's energies, in HSE06's gap of 1.6 eV, has (+1/0) shallow, about 0.076 eV from the conduction-band bottom by a hydrogen-like model.", "At a charge of +1, it has 4 S at 2.15 to 2.28 Å. At a charge of 0, with one unpaired electron, it has 6 S at 2.42 to 2.46 Å.", "The defect's own relaxation in DD-RSH-CAM gained 0.03 eV at +1, 0.02 eV at 0 and 0.02 eV at −1. At a charge of 0 a carrier has a wide orbital, which in so small a cell gains up to 0.18 eV too much by exchange with itself, so it may be bound that much less.", "The following capture's numbers are only for information, and aren't settled, since a carrier has a wide orbital, which so small a cell confines. At a charge of 0 the defect can capture a hole from the valence-band top, which frees 1.38 eV. The atoms then rearrange, by 14.7 amu^½ Å in mass-weighted distance, and give 0.08 eV to phonons, so the emission peaks at 1.30 eV. An atom moves by 1.5 Å or more, even to the nearest copy of the final structure. Any error in DD-RSH-CAM's gap passes into these energies. So this capture's relaxation probably includes a step from one well to another, which one pair of parabolas doesn't describe, and no phonon energy, Huang–Rhys factor, barrier or width is given.", "Each layer's mean position in its plane was held, since in a supercell one defect can make whole layers slide, as it couldn't in a large crystal. Where Cu has a partly filled d or f shell, its levels are less sure, since its starting structures and spins come from semilocal functionals, and a hybrid too can misplace such a shell."]}, "run_times": ["HSE06 single point, with a search for lower states, in our DFT code (54 atoms): 12 s on one H200.", "HSE06 relaxation, with a search for lower states, in our DFT code, 5 runs (54 to 55 atoms): 12 to 34 s each on one H200.", "HSE06 band edges of the host in our DFT code, 2 runs (6 atoms): 8 to 13 s each on 16 vCPUs (Intel Xeon).", "HSE06 relaxation of the host's own cell in our DFT code (6 atoms): 15 s on 8 vCPUs (AMD EPYC).", "DD-RSH-CAM single point, with a search for lower states, in our DFT code (54 atoms): 34 s on one H200.", "DD-RSH-CAM relaxation, with a search for lower states, in our DFT code, 5 runs (54 to 55 atoms): 12 to 48 s each on one H200.", "DD-RSH-CAM band edges of the host in our DFT code, 2 runs (6 atoms): 8 to 11 s each on 16 vCPUs (Intel Xeon).", "DD-RSH-CAM relaxation of the host's own cell in our DFT code (6 atoms): 13 s on 8 vCPUs (AMD EPYC).", "DD-RSH-CAM single point, with a search for lower states, in our DFT code (55 atoms): 15 s on one H100.", "DD-RSH-CAM relaxation, with a search for lower states, in our DFT code (55 atoms): 23 s on one H100.", "HSE06 single point of a reference in our DFT code (1 atoms): 14 s on 8 vCPUs (AMD EPYC).", "r²SCAN+rVV10 single point, with a search for lower states, in our DFT code, 2 runs (54 to 55 atoms): 56 to 85 s each on 8 vCPUs (Intel Xeon).", "r²SCAN+rVV10 single point of a reference in our DFT code (1 atoms): 3 s on 8 vCPUs (AMD EPYC)."]}